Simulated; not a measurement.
{"formula": "Sr3PdIn", "space_group": "C2/m", "property": "relaxed structure and formation energy", "method": {"name": "r²SCAN", "program": "dft", "known_error": "On alloys and other crystals with few anions or none in our tests, it missed measured formation enthalpies by 0.05 eV per atom and volumes by 1.5% on average. Its competing phases and elements may have used any of our builds. Put on one zero, their energies agreed within 0.13 meV per atom in nine of ten, but about one magnetic run in fifty ended in another state."}, "notes": ["A learned potential took the relaxation's first steps, and DFT finished it. No distortion of lower symmetry was looked for, except any that an order of spins or orbitals brings, so the crystal may be unstable against one.", "The hull is built from a list of measured and predicted phases of these elements, in the same method. Most of those were relaxed by a learned potential and then loosely by DFT, which in a few left the potential's cell as it was.", "In our tests the cohesive energies of 22 transition metals missed by 0.4 eV per atom on average, and a compound carries its elements' errors in proportion.", "The states at the Fermi level are averaged over about 0.1 eV.", "A label such as Sr1 counts that element's sites, in the structure's order.", "The formation energy is relative to fcc Sr (ferromagnetic in r²SCAN, unlike the real metal; the moments lower that metal by about 8 meV per Sr atom), fcc Pd (ferromagnetic in r²SCAN, unlike the real metal; the moments lower that metal by about 10 meV per Pd atom) and tetragonal In.", "Our list of phases has no other structure of this formula, so none was compared."], "caution": "Some of these results are doubtful; see the notes after them.", "structure": {"cell": {"a": 16.983, "b": 4.548, "c": 11.129, "beta": 123.26}, "sites": [["Sr", "4i", 0.0934, 0, 0.4488], ["Sr", "4i", 0.3303, 0, 0.1855], ["Sr", "4i", 0.364, 0, 0.7907], ["Pd", "4i", 0.2679, 0, 0.4334], ["In", "4i", 0.066, 0, 0.9276]], "relaxed_in": "r²SCAN", "before_relaxation": {"source": "a calculated one from the Alexandria database", "space_group": "C2/m", "cell": {"a": 17.162, "b": 4.499, "c": 11.241, "beta": 123.28}, "sites": [["Sr", "4i", 0.0921, 0, 0.4485], ["Sr", "4i", 0.3285, 0, 0.1866], ["Sr", "4i", 0.363, 0, 0.7883], ["Pd", "4i", 0.2678, 0, 0.4302], ["In", "4i", 0.0658, 0, 0.9266]]}}, "values": {"formation_energy_eV_per_atom": -0.454, "energy_above_hull_meV_per_atom": 79, "cohesive_energy_eV_per_atom": 2.83, "band_gap_eV": 0.0, "states_at_fermi_level_per_eV_per_atom": 0.43, "unenhanced_sommerfeld_coefficient_mJ_per_K2_per_mol_of_atoms": 1.0, "density_g_per_cm3": 4.47, "volume_Å3_per_atom": 35.94, "magnetic_order": "antiferromagnetic", "kind_of_order_is_decided_in_this_method": true, "net_moment_μB_per_formula_unit": 0.0, "dimensions_of_bonding": 3, "is_polar": false, "nearest_neighbours_Å": {"Pd–Pd": 2.95, "Sr–Pd": 3.01, "In–In": 3.4}, "neighbours": {"Sr1": "3 Pd (2 at 3.01 and 1 at 3.06 Å), 1 In at 3.53 Å and 8 Sr at 3.86 to 4.40 Å", "Sr2": "1 Pd at 3.46 Å, 3 In (2 at 3.51 and 1 at 3.78 Å) and 8 Sr at 4.14 to 4.40 Å", "Sr3": "3 Pd (2 at 3.21 and 1 at 3.37 Å), 4 In (2 at 3.51 and 2 at 3.68 Å) and 5 Sr (2 at 3.86, 1 at 4.05 and 2 at 4.14 Å)", "Pd": "2 Pd at 2.95 Å and 7 Sr at 3.01 to 3.46 Å", "In": "1 In at 3.40 Å and 8 Sr at 3.51 to 3.78 Å"}, "lowest_mixture_of_other_formulas": [{"formula": "Sr5Pd2In", "space_group": "I4/mcm", "share_of_atoms": 0.8, "formation_energy_eV_per_atom": -0.525, "structure_is_from": "Alexandria"}, {"formula": "SrIn", "space_group": "Fdd2", "share_of_atoms": 0.2, "formation_energy_eV_per_atom": -0.564, "structure_is_from": "the Materials Project"}], "energy_above_that_mixture_meV_per_atom": 79}, "notes_on_the_results": {"notes": ["Only some starts reach its moments, and DFT often gives such a metal moments that the real one lacks, so this one's may not be real."]}, "run_times": {"relaxation_and_ground_state": ["The learned potential PET-MAD, first guess at the structure, which DFT may not use (10 atoms): 12 s on 4 vCPUs (Intel Xeon).", "r²SCAN single point, 4 runs (10 atoms): from 14 s (120 k-points, light settings) to 85 s (30 k-points, spin-polarised) on 4 vCPUs (AMD EPYC), summing to 2.2 min.", "r²SCAN single point, 7 runs (spin-polarised, light settings): from 11 s (10 atoms, 108 k-points) to 69 s (20 atoms, 60 k-points) on 16 vCPUs (AMD EPYC), summing to 3.8 min.", "r²SCAN relaxation, 4 runs: from 17 s (10 atoms, 288 k-points, 2 steps) to 2.1 min (20 atoms, 144 k-points, spin-polarised, 5 steps) on 16 vCPUs (AMD EPYC), summing to 3.0 min.", "r²SCAN single point with band energies (20 atoms, 144 k-points, bands at 202 k-points, spin-polarised): 2.2 min on 16 vCPUs (AMD EPYC).", "Together these used 2.6 vCPU-hours."]}}